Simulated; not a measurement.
{"formula": "FrKSnO3", "space_group": "C2/c", "property": "refractive index and optical absorption", "method": {"name": "r²SCAN by independent particles, moved to HSE06's gap, without excitons, local fields, phonons or spin–orbit coupling", "program": "dft", "known_error": "In our tests on 54 crystals with direct gaps over 1.2 eV, it missed the refractive index measured below the gap by 3% on average, while Abbe numbers were about a quarter too high, and absorption near the edge was often only half the measured."}, "notes": ["The onsets share the error of HSE06's gap. In our tests on 31 oxides and halides of Zn, Cd, Ga, In, Ge, Sn or Sb, HSE06's gap was nearly always narrower than the measured one, by 0.55 eV on average.", "The remaining notes are on the crystal's structure and ground state.", "Nearly all the compounds of Fr from which the hull is built are copies of like elements' compounds, so a missing competing phase is likelier than usual.", "The gap in r²SCAN is typically 20 to 30% too narrow, by our tests."], "caution": "Some of these results are doubtful; see the notes after them.", "values": {"refractive_index_at_long_wavelengths": 1.79, "electronic_permittivity": 3.22, "refractive_index_at_589_nm": 1.83, "refractive_index_at_589_nm_by_polarisation": {"along a": 1.8, "along b": 1.83, "perpendicular to the ab plane": 1.86}, "birefringence_at_long_wavelengths": 0.053, "birefringence_at_589_nm": 0.059, "abbe_number": 31, "onset_of_direct_absorption_at_1_per_μm_eV": 3.75, "onset_above_band_gap_eV": 0.29, "onset_of_direct_absorption_at_10_per_μm_eV": 4.83, "direct_absorption_at_589_nm_per_μm": 0, "efficiency_of_an_ideal_solar_cell_0.5_μm_thick_by_direct_absorption_percent": 0.6}, "structure": {"cell": {"a": 6.497, "b": 12.583, "c": 5.913, "beta": 96.19}, "sites": [["Fr", "4e", 0, 0.2394, 0.25], ["K", "4e", 0, 0.9144, 0.25], ["Sn", "4e", 0, 0.5494, 0.25], ["O", "4e", 0, 0.7037, 0.25], ["O", "8f", 0.2004, 0.479, 0.4955]], "relaxed_in": "r²SCAN", "starting_structure": "a guess, made by putting other elements into another crystal's structure, with its cell estimated from like compounds, by learned potentials and a fit to DFT's volumes"}, "ground_state": {"method": "r²SCAN", "program": "dft", "energy_above_hull_meV_per_atom": 0, "magnetic_order": "none"}, "notes_on_the_results": {"notes": ["Every transition is moved up by 0.96 eV, which makes the least direct gap 3.50 eV, as in HSE06. The band gap in HSE06 is 3.46 eV, and without phonons nothing is absorbed between the two.", "The transition across r²SCAN's least direct gap, at Γ, is forbidden or nearly so: its Kane energy 2|p|²/m is under 0.01 eV. The first transition at that point whose mean Kane energy is 1 eV or more lies 1.02 eV higher.", "Some polarisation reaches 1 per μm at 3.56 eV, and at 4.39 eV all of them do, a spread of 0.83 eV. The first polarisation lies at 5° from c and the last along b, 90° apart.", "Up to 10 eV, the mean ε₂, smoothed by 0.1 eV, has a peak of 1.5 at 5.8 eV.", "Spin–orbit coupling, which is left out, narrows the least direct gap by 0.14 eV, and may move the onsets by as much."]}, "run_times": {"this_property": ["HSE06 single point with band energies (12 atoms, 45 k-points, bands at 5 k-points): 35 s on 16 vCPUs (Intel Xeon).", "r²SCAN single point with independent-particle optics, 2 runs (12 atoms, 80 k-points): 37 s (1 k-point for the optics, 23 empty bands) and 10 min (47 empty bands, k·p interpolation between the k-points) on 4 vCPUs (Intel Xeon).", "Together these used 52 vCPU-minutes."]}}